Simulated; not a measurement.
{"formula": "Tl2CaMnBr6", "space_group": "R-3", "property": "band gap", "method": {"name": "HSE06, without phonons or spin–orbit coupling, but for the values that name the coupling", "program": "dft", "known_error": "In our tests on 44 magnetic insulators of 3d metals, HSE06 missed the measured gap, mostly an edge of absorption, by 0.7 eV on average, and was usually too wide."}, "notes": ["Whether the gap is direct is judged in the zone of the magnetic cell, which is twice as large as the crystal's primitive cell and folds its bands.", "Excitations within a partly filled d shell can absorb light far below this gap.", "That is with the moments along c, and is only an estimate, since a magnet's band edges may be other states in the two methods.", "The remaining notes are on the crystal's structure and ground state.", "r²SCAN+U+rVV10 can choose the wrong magnetic order, or give one to a crystal that really has none."], "structure": {"cell": {"a": 7.734, "c": 18.15}, "sites": [["Tl", "6c", 0, 0, 0.2646], ["Ca", "3a", 0, 0, 0], ["Mn", "3b", 0, 0, 0.5], ["Br", "18f", 0.0157, 0.4316, 0.2496]], "relaxed_in": "r²SCAN+U+rVV10 (U = 1.7 eV on Mn)", "starting_structure": "a calculated one from the Alexandria database"}, "values": {"band_gap_eV": 4.52, "gap_type": "indirect", "least_direct_gap_eV": 4.59, "band_gap_with_spin_orbit_eV": 4.25, "sizes_of_the_largest_moments_within_atomic_spheres_μB": {"Mn": 4.55}}, "ground_state": {"method": "r²SCAN+U+rVV10", "program": "dft", "energy_above_hull_meV_per_atom": 41, "band_gap_eV": 3.93, "band_gap_with_spin_orbit_eV": 3.65, "magnetic_order": "antiferromagnetic"}, "notes_on_the_results": {"notes": ["The gap with spin–orbit coupling is HSE06's, less the 0.27 eV that the coupling takes from the gap in r²SCAN+U+rVV10 on this structure.", "The remaining notes are on the crystal's structure and ground state.", "The spins lie 7.5 Å or more apart and hardly couple, so they would be paramagnetic at all but the lowest temperatures."]}, "run_times": {"this_property": ["HSE06 single point with band energies (20 atoms, 16 k-points, bands at 4 k-points, spin-polarised): 1.9 min on 16 vCPUs (Intel Xeon)."]}}